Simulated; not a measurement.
{"formula": "Zn2P2S6", "space_group": "C2/m", "property": "lattice thermal conductivity", "of": {"temperature_K": 300}, "method": {"name": "the phonons' Boltzmann equation with three-phonon, four-phonon and isotope scattering, and wave-like tunnelling between branches, on forces from r²SCAN+rVV10", "program": "The DFT code, phono3py 4.13 and FourPhonon 1.3, with our own scripts for the force constants", "known_error": "In our test of r²SCAN+rVV10 near 300 K on 14 crystals of layers or chains, and none of molecules, it was typically a factor of 1.4 from the measured value, and mostly too high."}, "notes": ["The crystal is taken as perfectly ordered, and any mixing of its elements on one kind of site, as in a solid solution, would usually lower the conductivity, and greatly if their masses differ widely.", "The conductivity is a mean over directions, for the perfect lattice as it is at 0 K, whether or not that survives to this temperature.", "The force constants were fitted to the forces in 142 randomly displaced supercells, with Born charges found by perturbation theory with r²SCAN.", "Across weak bonds the value is the least sure: in three layered crystals, other random supercells moved it by 11 to 24%, and the ratio of the best direction to the worst by up to 37%.", "The strongest bonds set the cubic forces' share, which says little of a loosely held atom.", "The carriers' medians are weighted by the heat that each mode carries, and that of the free path needn't be the product of the other two. These medians follow whichever modes still carry the heat, so more scattering can raise them.", "Branches are counted from the lowest at each wavevector.", "The phonons' mesh has 990 wavevectors, and a listed mode's share of the heat is that of all its equivalent wavevectors together. The modes nearest Γ also stand for the longer waves that the mesh misses, so their shares, and those of the lowest frequencies, depend on the mesh.", "Tunnelling between branches is in the conductivity, and is left out of the shares of the heat and of the medians.", "The grains' walls are taken to scatter every phonon. The values by axis within one grain have the bulk crystal's tunnelling.", "An element's sites are numbered in the order in which the structure lists them.", "Wavevectors q are in the reciprocal axes of the conventional cell.", "The remaining notes are on the crystal's structure and ground state.", "The gap in r²SCAN+rVV10 is typically 20 to 30% too narrow, by our tests."], "caution": "Some of these results are doubtful; see the notes after them.", "structure": {"cell": {"a": 5.946, "b": 10.297, "c": 6.758, "beta": 106.93}, "sites": [["Zn", "4g", 0, 0.1674, 0], ["P", "4i", 0.4434, 0, 0.8303], ["S", "4i", 0.2505, 0, 0.2462], ["S", "8j", 0.2474, 0.3345, 0.2474]], "relaxed_in": "r²SCAN+rVV10", "starting_structure": "a calculated one from the Materials Project"}, "values": {"conductivity_W_per_m_K": 1.5, "conductivity_by_axis_W_per_m_K": {"a": 1.7, "b": 1.6, "c": 1.4}, "principal_conductivities_W_per_m_K": [1.2, 1.6, 1.8], "isotopically_pure_conductivity_W_per_m_K": 1.5, "conductivity_in_100_nm_grains_W_per_m_K": 1.1, "conductivity_by_axis_within_one_100_nm_grain_W_per_m_K": {"a": 1.4, "b": 1.3, "c": 0.73}, "frequency_below_which_heat_is_carried_in_100_nm_grains_cm-1": {"50%": 42, "90%": 147}, "percent_of_heat_by_the_lowest_three_branches_in_100_nm_grains": 74, "lattice_thermal_diffusivity_mm2_per_s": 0.84, "isochoric_heat_capacity_MJ_per_m3_K": 1.8, "heat_carriers": {"median_free_path_nm": 35, "median_speed_km_per_s": 2.8, "median_lifetime_ps": 8.6, "percent_of_heat_capacity_that_carries_half_the_heat": 0.34}, "frequency_below_which_heat_is_carried_cm-1": {"50%": 36, "90%": 110}, "percent_of_heat_by_frequency_cm-1": {"0 to 25": 30, "25 to 50": 42, "50 to 75": 13, "75 to 100": 4, "100 to 125": 3, "125 to 150": 2, "150 to 175": 1, "175 to 200": 1, "200 to 225": 0, "over 225": 5}, "percent_of_heat_by_branch": {"1": 31, "2": 23, "3": 28, "4": 5, "5": 1, "6": 2, "7 to 30": 10}, "modes_that_carry_the_most_heat": [{"branch": 3, "at": "q = (0, 0, 1/9)", "equivalent_wavevectors": 2, "frequency_cm-1": 19, "speed_km_per_s": 3.2, "lifetime_ps": 95, "percent_of_heat": 5.4}, {"branch": 1, "at": "q = (1/11, 0, −1/9)", "equivalent_wavevectors": 2, "frequency_cm-1": 17, "speed_km_per_s": 2.9, "lifetime_ps": 100, "percent_of_heat": 4.6}, {"branch": 3, "at": "q = (0, 1/5, 1/9)", "equivalent_wavevectors": 4, "frequency_cm-1": 42, "speed_km_per_s": 5.8, "lifetime_ps": 8.6, "percent_of_heat": 3.0}, {"branch": 3, "at": "q = (1/11, 0, 0)", "equivalent_wavevectors": 2, "frequency_cm-1": 32, "speed_km_per_s": 6.1, "lifetime_ps": 15, "percent_of_heat": 2.8}, {"branch": 1, "at": "q = (0, 1/5, 1/9)", "equivalent_wavevectors": 4, "frequency_cm-1": 21, "speed_km_per_s": 2.7, "lifetime_ps": 35, "percent_of_heat": 2.7}, {"branch": 3, "at": "q = (0, 1/5, 0)", "equivalent_wavevectors": 2, "frequency_cm-1": 41, "speed_km_per_s": 6.0, "lifetime_ps": 9.6, "percent_of_heat": 2.4}, {"branch": 3, "at": "q = (1/11, 0, 1/9)", "equivalent_wavevectors": 2, "frequency_cm-1": 35, "speed_km_per_s": 5.5, "lifetime_ps": 18, "percent_of_heat": 2.4}, {"branch": 2, "at": "q = (0, 0, 1/9)", "equivalent_wavevectors": 2, "frequency_cm-1": 10, "speed_km_per_s": 1.8, "lifetime_ps": 110, "percent_of_heat": 2.0}], "heat_capacity_weighted_anharmonic_linewidth_percent_of_frequency": 6.7, "cubic_forces_at_classical_thermal_displacements_percent_of_harmonic": 15, "four_phonon_percent_of_heat_carrying_phonons_scattering": 14, "tunnelling_percent_of_conductivity": 14}, "ground_state": {"method": "r²SCAN+rVV10", "program": "dft", "energy_above_hull_meV_per_atom": 0, "magnetic_order": "none"}, "notes_on_the_results": {"notes": ["The direction of the lowest principal value lies 11° from the normal to a and b.", "The conductivity would be 16% higher without four-phonon scattering, and 2% higher in the relaxation-time approximation.", "Our own correction for the longest sound waves, which phono3py's mesh samples poorly, gives 14% of the conductivity.", "Tunnelling isn't calculated again for the mean values without four-phonon scattering, with one isotope of each element and in grains, but is held at 0.22 W/(m K).", "By the fitted force constants, the lowest optical mode at Γ is 59 cm⁻¹, with 85% of its kinetic energy on Zn and 15% on S (12% on S2); and the lowest mode of the waves that double the cell, at q = (0, 0, 1/2), is 27 cm⁻¹, moving the atoms mostly along b, with 46% of its kinetic energy on S (30% on S2 and 16% on S1), 39% on Zn and 15% on P. Under 40 cm⁻¹ the fit can be off by tens of cm⁻¹, and can hide a weak instability.", "At 300 K its phonons are strongly damped. Heat then also shifts their frequencies, which is left out, and can change the value by a third or more.", "A separate calculation of its harmonic spectrum, by frozen waves, found no imaginary mode at its own wavevectors."]}, "run_times": {"this_property": ["Drawing of randomly displaced supercells: 1 s on 4 vCPUs (Intel Xeon).", "r²SCAN+rVV10 single point, 144 runs: from 5 s (40 atoms, 6 k-points) to 18 s (40 atoms, 9 k-points) on 16 vCPUs (AMD EPYC), summing to 23 min.", "r²SCAN+rVV10 single point, 2 runs (30 atoms, 9 k-points): 26 to 28 s each on 4 vCPUs (AMD EPYC).", "r²SCAN DFPT permittivity and Born charges with their ground state (10 atoms, 84 k-points, further k-points of its own for the field's response): 21 s on 16 vCPUs (AMD EPYC).", "phono3py and FourPhonon, phonon Boltzmann transport with three-phonon scattering and randomly sampled four-phonon processes, after a fit of force constants to given forces (10 atoms, 990 three-phonon q-points): 4.1 min on 16 vCPUs (Intel Xeon).", "Together these used 7.4 vCPU-hours."]}}